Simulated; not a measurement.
{"formula": "BaInGaF6", "space_group": "P3m1", "property": "doping limits", "method": {"name": "r²SCAN supercells of the charged native defects, at one k-point, corrected for their size, and set against HSE06's band edges", "program": "VASP 6.6.1, with our DFT code for the band edges and the permittivity, and pydefect 0.10.1 for the correction", "known_error": "Where two crystals' limits differed by 0.75 eV or more, the one with the lower value had reached the higher measured carrier density in 26 of 26 p-type pairs, mostly against three oxides, and 36 of 47 n-type ones, and in wide gaps the limits can be too hopeful by 0.7 eV or more."}, "notes": ["The limits are from vacancies of Ba, In, Ga and F; the vacancy of a whole GaF₆ ion; interstitial Ba, In, Ga and F; the antisites F on Ba, F on Ga, F on In, Ba on F, Ba on In, Ga on F, Ga on Ba, Ga on In, In on F, In on Ba and In on Ga. Net charges are in brackets, with any spin. With its electrons paired, each is taken at its usual charges, or, if it has none, at growing charges of both signs, up to one that is too great for it, and beyond 4 only as far as its ions' full charges lead. Unpaired electrons are tried where one of those states has a level for them. A listed state needn't be the defect's stable one anywhere in the gap, and at a high charge may include carriers that the host traps beside it. No molecular ion was calculated as an interstitial. The supercell has 54 atoms, and its images lie 9.9 Å apart. There, at one mean-value k-point, away from Γ, VASP relaxed 119 defect structures with PBEsol, and then, with r²SCAN, each defect's best at each charge that it held. A relaxation stops, often at its first step in the second functional, once it is predicted to gain under 4 meV more in the first or 8 meV in the second, and that gain is counted. One that runs out of steps may have up to 50 meV left. The size correction (after Kumagai and Oba) uses a static permittivity of 19 to 29 by axis.", "A limit is the Fermi level at which the first of these native defects costs nothing, and says nothing of whether a dopant dissolves or is shallow. The growth may be as rich in F as the element is at 0 K, and isn't limited by the hot gas.", "The remaining notes are on the crystal's structure and ground state.", "The gap of a halide in r²SCAN is typically 25 to 35% too narrow, by our tests."], "caution": "Some of these results are doubtful; see the notes after them.", "structure": {"cell": {"a": 5.736, "c": 4.709}, "sites": [["Ba", "1a", 0, 0, 0], ["In", "1b", "1/3", "2/3", 0.4682], ["Ga", "1c", "2/3", "1/3", 0.6732], ["F", "3d", 0.5093, 0.4907, 0.9032], ["F", "3d", 0.8302, 0.1698, 0.4653]], "relaxed_in": "r²SCAN", "starting_structure": "a calculated one from the Alexandria database"}, "values": {"host_band_gap_eV": 4.81, "p_type_limit_above_valence_band_eV": null, "n_type_limit_below_conduction_band_eV": 3.01, "growth_for_these_limits": "the best for each doping"}, "ground_state": {"method": "r²SCAN", "program": "our DFT code", "energy_above_hull_meV_per_atom": 43, "magnetic_order": "none"}, "notes_on_the_results": {"notes": ["Aligned by the mean electrostatic potential, HSE06's valence-band top lies 0.38 eV below r²SCAN's, and its conduction-band bottom 0.28 eV above r²SCAN's, whose gap is 4.15 eV with the supercell's settings. The chemical potentials are bounded by the crystal's competing phases, calculated in our DFT code with r²SCAN at 0 K. Any lower form of its own formula is ignored. These energies put the crystal 43 meV per atom above its competing phases of other formulas, so it is taken as level with them, which narrows the chemical potentials' range or fixes them.", "p-type limit: not settled, since the whole cell rearranged around F on Ba (+) and F on In (4+), which might pin first. The structures that did settle put it at 1.54 eV or more, counted from the valence-band top into the gap. With the Fermi level at that value, Ba on In (+) costs nothing. This is with chemical potentials, counted from the elements at 0 K, of −5.57 eV for Ba, 0.00 eV for In, −0.39 eV for Ga and −3.75 eV for F, in equilibrium with elemental In, solid InF₂ from Alexandria, solid BaGaF₅ from the Materials Project and solid InGaF₆ from Alexandria. The limit depends on how stable solid InF₂ and solid InGaF₆ really are, for which only a predicted structure was used.", "In that growth, with the Fermi level at the valence-band top, the formation energies, in the order in which the donors would pin it, are −1.54 eV for Ba on In (+), −3.04 eV for interstitial Ga (3+), −3.01 eV for the GaF₆ vacancy (3+), −3.92 eV for In on F (4+), −1.85 eV for In on F (2+), −2.66 eV for interstitial In (3+), −2.54 eV for In on F (3+, spin 1/2), −0.79 eV for the F vacancy (+), −2.16 eV for Ga on F (3+, spin 1/2), −1.42 eV for Ga on F (2+), −0.38 eV for interstitial F (+), −0.57 eV for interstitial In (2+, spin 1/2), −0.45 eV for interstitial Ga (2+, spin 1/2), −0.82 eV for Ba on F (4+, spin 1/2), −0.15 eV for the GaF₆ vacancy (2+, spin 1/2), 0.01 eV for Ba on F (3+), 1.80 eV for interstitial Ba (2+), 1.09 eV for interstitial Ga (+), 1.09 eV for interstitial In (+), 1.38 eV for In on F (+, spin 1/2), 1.61 eV for Ga on F (+, spin 1/2) and 3.57 eV for Ba on F (+). For F on Ba (3+), F on Ga (2+), F on Ga (4+), F on In (2+), a lower form of Ba on F (3+), Ba on F (2+), Ga on F (4+), Ga on Ba (+), Ga on In (2+) and In on Ba (+) there is only a rough estimate from PBEsol, by which each would pin the Fermi level later. Ba on In (+) has 12 F at 2.77 to 2.87 Å, where In had 12 F at 2.69 to 3.18 Å, and lies 0.3 Å off the site.", "n-type limit: 3.01 eV, counted from the conduction-band bottom into the gap. With the Fermi level there, the In vacancy (−) costs nothing. This is with chemical potentials, counted from the elements at 0 K, of −5.43 eV for Ba, 0.00 eV for In, −0.53 eV for Ga and −3.75 eV for F, in equilibrium with elemental In, solid InF₂ from Alexandria, solid BaGaF₅ from the Materials Project and solid Ba₃In₂F₁₂ from the Materials Project.", "In that growth, with the Fermi level at the conduction-band bottom, the formation energies, in the order in which the acceptors would pin it, are −3.01 eV for the In vacancy (−), −5.98 eV for the Ba vacancy (2−), −2.93 eV for In on Ba (−), −7.74 eV for F on Ba (3−), −7.32 eV for the Ga vacancy (3−), −4.86 eV for F on Ba (2−, spin 1/2), −4.25 eV for F on In (2−), −4.13 eV for the Ga vacancy (2−, spin 1/2), −3.88 eV for In on Ba (2−, spin 1/2), −1.92 eV for F on Ba (−), −1.90 eV for Ga on Ba (−), −3.04 eV for Ga on Ba (2−, spin 1/2), −1.15 eV for interstitial F (−), −0.89 eV for the F vacancy (−), −0.22 eV for In on F (2−), 0.57 eV for Ga on F (2−), 2.17 eV for Ga on F (−, spin 1/2) and 2.36 eV for In on F (−, spin 1/2). For F on Ga (2−), F on Ga (4−), F on In (4−), Ba on F (−), Ba on F (3−), a lower form of Ga on F (2−), Ga on F (4−), Ga on F (3−), a lower form of In on F (2−), In on F (4−), In on F (3−) and In on Ga (2−) there is only a rough estimate from PBEsol, by which each would pin the Fermi level later. Around the In vacancy (−), its 12 nearest F (at first 2.69 to 3.18 Å away) move about 0.05 Å outwards.", "HSE06 often falls short in a gap this wide. DD-RSH-CAM, a hybrid whose exact exchange follows the crystal's screening in r²SCAN, puts the band edges 6.4 eV apart, by our DFT code and without spin–orbit coupling. With its edges in place of HSE06's, the same defects would give an n-type limit of 3.64 eV. In our tests on four oxides and nitrides, published n-type limits lay within about 0.2 eV of DD-RSH-CAM's, and three p-type ones between the two hybrids'."]}, "run_times": {"this_property": ["Our DFT code, r²SCAN single point (9 atoms, 80 k-points): 8 s on 4 vCPUs (Intel Xeon).", "Our DFT code, HSE06 single point (9 atoms, 48 k-points): 15 s on 16 vCPUs (Intel Xeon).", "Our DFT code, r²SCAN single point with band energies (9 atoms, 150 k-points, bands at 4 k-points): 9 s on 4 vCPUs (Intel Xeon).", "Our DFT code, r²SCAN DFPT Γ-point phonons, permittivity and Born charges with their ground state (9 atoms, 80 k-points, further k-points of its own for the field's response): 34 s on 16 vCPUs (Intel Xeon).", "pydefect, finite-size charge corrections, 159 runs: 1 to 3 s each on 4 vCPUs, summing to 5.6 min.", "Our DFT code, r²SCAN DFPT permittivity and Born charges with their ground state (9 atoms, 80 k-points, further k-points of its own for the field's response): 17 s on 4 vCPUs (AMD EPYC).", "Our DFT code, RPA@r²SCAN dielectric matrix at one q-point with its ground state (9 atoms, 9 k-points, 1,204 empty bands, 150 eV screening cutoff): 34 s on 16 vCPUs (Intel Xeon).", "Our DFT code, DD-RSH-CAM single point (9 atoms, 48 k-points): 25 s on 16 vCPUs (Intel Xeon).", "Its runs, timed or not, include those on the perfect crystal, and any on an element, but not those behind its hull of competing phases."]}}